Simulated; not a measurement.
{"formula": "CoV2O6", "space_group": "C2/m", "property": "magnetic ordering temperature, exchange couplings and magnons", "method": {"name": "r²SCAN+U (U = 2.3 eV on Co and 1 eV on V) fit to collinear orders' energies, with a classical Monte Carlo", "program": "The DFT code and UppASD 6.0.2", "known_error": "On oxides and fluorides with a U it was mostly too low, and came within a quarter of the measured ordering temperature for 7 of 9 in our first test but only 1 of 11 in a second, where it gave 0.1 to 2 times the measured one, and it was far too high for a ferromagnetic iodide."}, "notes": ["The couplings are from the energies of collinear orders, with the relaxed crystal held. 18 runs were made, in cells of up to 36 atoms. The k-meshes have 24 to 60 points.", "The magnons are from linear spin-wave theory without anisotropy.", "The Curie–Weiss temperature is much rougher than an ordering temperature, and can have the wrong sign where couplings compete.", "A coupling's neighbours are the number of such pairs that an atom of its first site has, on average.", "With the same couplings, quantum spins S would have mean-field and Curie–Weiss temperatures (S + 1)/S times as large as these classical ones.", "With a U the couplings and magnons may still be too strong. Classical spins order too low, which can hide that in the temperature.", "The remaining notes are on the crystal's structure and ground state.", "A crystal with this formula and space group has been made, but this one began from another, predicted structure, and needn't have the same arrangement of atoms.", "In our tests on oxides, the gap in r²SCAN with a U missed measured ones by 0.5 eV on average, and was about as often too wide as too narrow.", "r²SCAN+U can choose the wrong magnetic order, or give one to a crystal that really has none."], "caution": "The crystal's structure or ground state is in some doubt; see the notes after the results.", "values": {"neel_temperature_K": 6.5, "mean_field_temperature_K": 9.0, "curie_weiss_temperature_K": 5.2, "model_keeps_the_order": true, "magnon_bandwidth_meV": 2.4, "fastest_magnon_speed_km_per_s": 0.33, "mean_spins_with_what_they_induce_μB": {"Co": 3.0}, "chief_couplings": [{"pair": "Co–Co", "distance_Å": 3.47, "neighbours": 2, "spins": "parallel", "J_meV": 0.63}, {"pair": "Co–Co", "distance_Å": 4.95, "neighbours": 4, "spins": "parallel", "J_meV": 0.12}, {"pair": "Co–Co", "distance_Å": 6.7, "neighbours": 2, "spins": "opposed", "J_meV": -0.17}, {"pair": "Co–Co", "distance_Å": 6.87, "neighbours": 4, "spins": "opposed", "J_meV": -0.04}, {"pair": "Co–Co", "distance_Å": 6.93, "neighbours": 2, "spins": "parallel", "J_meV": -0.04}, {"pair": "Co–Co", "distance_Å": 6.96, "neighbours": 4, "spins": "parallel", "J_meV": 0.05}]}, "structure": {"cell": {"a": 9.269, "b": 3.465, "c": 6.696, "beta": 110.89}, "sites": [["Co", "2a", 0, 0, 0], ["V", "4i", 0.1971, 0, 0.6606], ["O", "4i", 0.0406, 0, 0.7282], ["O", "4i", 0.3064, 0, 0.4341], ["O", "4i", 0.3499, 0, 0.888]], "relaxed_in": "r²SCAN+U (U = 2.3 eV on Co and 1 eV on V)", "starting_structure": "a calculated one from the Alexandria database"}, "ground_state": {"method": "r²SCAN+U", "program": "dft", "energy_above_hull_meV_per_atom": 0, "magnetic_order": "antiferromagnetic"}, "notes_on_the_results": {"notes": ["They are fitted to E = −Σ J e·e over pairs of unit vectors, so a positive J favours parallel spins. There are 6 couplings, out to 7.0 Å, which take in those of longer bonds. The fit misses the energies by 0.01 meV per spin, where those energies span 2.0 meV per spin.", "All of one atom's couplings add up to: Co +2.33 meV. In such a sum each counts as positive where it favours this order. In the model, parallel spins lie 0.50 meV per spin above this order, with the structure held.", "In the model this order is stable against every small turn, so no spiral, canting or other order lies lower.", "The remaining notes are on the crystal's structure and ground state.", "The crystal's relaxation moved far from the starting structure."]}, "run_times": {"this_property": ["r²SCAN+U single point, 6 runs (18 atoms, spin-polarised): from 16 s (54 k-points) to 22 s (60 k-points) on 4 vCPUs (AMD EPYC), summing to 1.9 min.", "r²SCAN+U single point, 12 runs (spin-polarised): from 8 s (18 atoms, 60 k-points) to 34 s (36 atoms, 36 k-points) on 16 vCPUs, summing to 3.8 min.", "UppASD, classical Heisenberg Monte Carlo temperature scan with the model's ground state and spin waves (2 spins and 18 couplings per cell, supercells of some thousands of spins): 21 s on 16 vCPUs (AMD EPYC).", "Together these used 73 vCPU-minutes."]}}